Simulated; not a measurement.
{"formula": "C20H16Cu2N4O21V8", "space_group": "P-1", "property": "refractive index and optical absorption", "method": {"name": "r²SCAN+rVV10 by independent particles, moved to HSE06's gap, without excitons, local fields, phonons or spin–orbit coupling", "program": "dft", "known_error": "We have no test on magnets, and in our tests on 54 other crystals with direct gaps over 1.2 eV, it missed the refractive index measured below the gap by 3% on average."}, "notes": ["HSE06 can hold up moments and open a false gap in a compound that is really a metal, as many with one d electron or a mixed valence are.", "The onsets share the error of HSE06's gap. In our tests on 44 magnetic insulators of 3d metals, HSE06 missed the measured gap, mostly an edge of absorption, by 0.7 eV on average, and was usually too wide.", "The remaining notes are on the crystal's structure and ground state.", "r²SCAN binds monovalent Cu in oxides too weakly against divalent Cu and the metal, by about 0.1 eV for each Cu atom in our test against measurement. So it makes Cu₂O unstable against CuO and Cu, though the real one is stable.", "Without a U, the gap in r²SCAN+rVV10 of a compound with moments on an open d shell can be several times too narrow.", "r²SCAN+rVV10 can choose the wrong magnetic order, or give one to a crystal that really has none."], "caution": "Some of these results are doubtful; see the notes after them.", "structure": {"cell": {"a": 7.981, "b": 9.488, "c": 11.527, "alpha": 86.08, "beta": 72.51, "gamma": 73.25}, "sites": [["N", "2i", 0.3505, 0.5481, 0.3216], ["N", "2i", 0.4398, 0.4146, 0.8926], ["H", "2i", -0.0084, 0.6977, 0.0613], ["H", "2i", 0.1039, 0.6247, 0.4534], ["H", "2i", 0.1207, 0.4679, 0.1636], ["H", "2i", 0.1542, 0.737, 0.8466], ["H", "2i", 0.178, 0.4292, 0.599], ["H", "2i", 0.2974, 0.743, 0.6622], ["H", "2i", 0.4106, 0.2903, 0.0472], ["H", "2i", 0.4871, 0.2411, 0.5396], ["Cu", "2i", 0.3161, 0.7076, 0.2043], ["V", "2i", 0.1118, 0.0839, 0.6224], ["V", "2i", 0.1284, 0.1751, 0.319], ["V", "2i", 0.1997, 0.0046, 0.0359], ["V", "2i", 0.4696, 0.0288, 0.7535], ["C", "2i", 0.1171, 0.6173, 0.013], ["C", "2i", 0.1884, 0.4912, 0.0709], ["C", "2i", 0.2082, 0.6401, 0.8936], ["C", "2i", 0.2338, 0.5404, 0.4308], ["C", "2i", 0.2775, 0.4304, 0.5115], ["C", "2i", 0.3498, 0.391, 0.0068], ["C", "2i", 0.3712, 0.5369, 0.8356], ["C", "2i", 0.4314, 0.6643, 0.6352], ["C", "2i", 0.4476, 0.3272, 0.4782], ["C", "2i", 0.4846, 0.5533, 0.7125], ["O", "1a", 0, 0, 0], ["O", "2i", 0.0324, 0.3468, 0.3175], ["O", "2i", 0.0585, 0.7914, 0.284], ["O", "2i", 0.0593, 0.9224, 0.6272], ["O", "2i", 0.1458, 0.1177, 0.1543], ["O", "2i", 0.1559, 0.147, 0.4783], ["O", "2i", 0.3066, 0.8377, 0.068], ["O", "2i", 0.3162, 0.0483, 0.6678], ["O", "2i", 0.3394, 0.0738, 0.9091], ["O", "2i", 0.3897, 0.1448, 0.2575], ["O", "2i", 0.4018, 0.861, 0.2944]], "relaxed_in": "r²SCAN+rVV10", "starting_structure": "a measured one from the Crystallography Open Database"}, "values": {"refractive_index_at_long_wavelengths": 2.04, "electronic_permittivity": 4.17, "refractive_index_at_589_nm": 2.36, "refractive_index_at_589_nm_by_polarisation": {"at 27° from a": 1.89, "at 48° from c": 2.33, "at 53° from c": 2.79}, "birefringence_at_long_wavelengths": 0.268, "birefringence_at_589_nm": 0.898, "abbe_number": null, "onset_of_direct_absorption_at_1_per_μm_eV": 2.02, "onset_above_band_gap_eV": 0.11, "onset_of_direct_absorption_at_10_per_μm_eV": 2.14, "direct_absorption_at_589_nm_per_μm": 7.8, "efficiency_of_an_ideal_solar_cell_0.5_μm_thick_by_direct_absorption_percent": 19.1}, "ground_state": {"method": "r²SCAN+rVV10", "program": "dft", "energy_above_hull_meV_per_atom": 176, "magnetic_order": "ferrimagnetic"}, "notes_on_the_results": {"notes": ["Every transition is moved up by 1.74 eV, which makes the least direct gap 2.02 eV, as in HSE06. The band gap in HSE06 is 1.91 eV, and without phonons nothing is absorbed between the two.", "The transition across r²SCAN+rVV10's least direct gap, at Γ, is weak: its Kane energy 2|p|²/m is 0.02 eV, as a mean over polarisations. That is summed over the 2 transitions within about 0.03 eV of the lowest. The first transition at that point whose mean Kane energy is 1 eV or more lies 2.76 eV higher.", "The polarisations' onsets lie close together: their spread, from where one reaches 1 per μm to where all do, is 0.07 eV.", "Up to 9 eV, the mean ε₂, smoothed by 0.1 eV, has peaks of 1.4 at 2.2 eV, 2.1 at 3.1 eV and 4.9 at 6.2 eV.", "Light of 589 nm lies above the direct gap, so the index there is the real part of a complex one, which we haven't tested and which can change fast with the wavelength. The mean index doesn't rise from 656 nm to 486, where it is 2.24 and 2.14, so it has no Abbe number.", "Sunlight (AM1.5G) offers 16.7 mA/cm² above the band gap of 1.91 eV, of which a film 500 nm thick on a mirror, with no reflection at its front, absorbs 13.0 by direct transitions. With only the radiative loss of a perfect absorber with that gap, a film's efficiency would be 19.1%. That is as uncertain as the absorption near the edge.", "The shift exceeds the gap that it corrects, so the strength of the absorption near the edge is uncertain. Where that absorption is strong, the index is uncertain too, even at long wavelengths. In a magnet one shift for all transitions is crude, and those within an ion's own shell, which colour many such crystals, are missing. Local fields would lower the index and the absorption most for light polarised perpendicular to its layers. In our tests on four layered semiconductors, that index less the one within the layers was 0.2 to 0.6 too high, so a large birefringence may be half the real one, and a small one many times too small or of the wrong sign."]}, "run_times": {"this_property": ["HSE06 single point with band energies (71 atoms, 12 k-points, bands at 9 k-points, spin-polarised): 2.1 min on 32 vCPUs (AMD EPYC).", "r²SCAN+rVV10 single point with independent-particle optics (71 atoms, 60 k-points, 416 bands, k·p interpolation between the k-points, spin-polarised): 5.3 min on 16 vCPUs (AMD EPYC).", "r²SCAN+rVV10 single point with independent-particle optics (71 atoms, 60 k-points, 1 k-point for the optics, 119 empty bands, spin-polarised): 4.7 min on 16 vCPUs (AMD EPYC).", "Together these used 3.8 vCPU-hours."]}}